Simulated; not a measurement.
{"formula": "C", "space_group": "P6_3/mmc", "property": "the elastic constants, and the bulk, shear and Young's moduli", "method": {"name": "small strains, starting from the crystal as relaxed in r²SCAN+D3", "program": "our DFT code", "run_in": "r²SCAN+D3", "as_run": ["Our DFT code strained the relaxed crystal, in r²SCAN+D3."], "by_quantity": ["bulk modulus: r²SCAN+D3, Hill's mean"], "in_general": "The cell is strained slightly along each independent direction, its atoms are relaxed, and the elastic constants are read from the stresses, in the ground state's own method and magnetic order. The moduli are Hill's means for a dense polycrystal at 0 K. They say how a perfect crystal gives at first, and nothing of when it yields or breaks. Our DFT code, VASP or ABINIT gives the forces and stresses, and our own scripts fit the constants to them. Outside our DFT code they also relax the atoms, and they correct VASP's stress for its cutoff."}, "notes": ["Our DFT code strained the relaxed crystal, in r²SCAN+D3."], "caution": "Some of these results are doubtful; see the notes after them.", "structure": {"cell": {"a": 2.455, "c": 6.732}, "sites": [["C", "2b", 0, 0, 0.25], ["C", "2c", "1/3", "2/3", 0.25]], "relaxed_in": "r²SCAN+D3", "starting_structure": "a measured one from the Crystallography Open Database"}, "values": {"bulk_modulus_in_GPa": 167, "shear_modulus_in_GPa": 120, "Young's_modulus_in_GPa": 291}, "notes_on_the_results": {"notes": ["Elastic constants in GPa (atoms relaxed under strains of about 2%, x along a and y in the plane of a and b): C₁₁ = 1121, C₁₂ = 205, C₁₃ = −3.6, C₃₃ = 38.7, C₄₄ = 3.8.", "A polycrystal, by Hill's mean: bulk modulus 167 GPa, shear modulus 120 GPa, Young's modulus 291 GPa, Poisson's ratio 0.21. The crystal is so anisotropic that the mean is only a rough guide, since Reuss's and Voigt's bounds put the bulk modulus between 36.2 and 297 GPa and the shear modulus between 8.8 and 232 GPa."]}, "run_times": {"this_calculation": ["Our DFT code, r²SCAN+D3 relaxation in a fixed cell for the elastic constants, 4 runs (4 atoms, 9,900 k-points): from 2 s (1 step) to 39 s (6 steps) on 16 vCPUs, summing to 66 s."]}}